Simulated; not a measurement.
{"material": "amorphous SiO₂/largely crystalline HfO₂ with an oxide layer of 75% Be and 25% Sc", "family": "dipole layers between amorphous silica and largely crystalline hafnia", "design": {"dopant": "Sc", "codopant": "Be", "share": 75}, "added_cations_1e14_per_cm2": {"Be": 5.44, "Sc": 1.81}, "method": "Learned potentials made this structure. NEP89 quenched the two films, and PET-MAD relaxed them, and then, with every mass set to 25 u, melted the middle of the stack at 5000 K, held it at 3200 K for 4.5 ps, cooled it to 1400 K in 9 ps and then to 100 K, and relaxed it. r²SCAN at 500 eV (PAW, Γ point, dipole correction) then relaxed it for up to 12 steps, towards 0.12 eV/Å. Atoms tagged 0 stayed where the potentials put them, and those tagged 2 moved as one body. The undoped stacks' and crystalline oxides' values were calculated beforehand in the DFT code, with the same PAW files. A threshold shift is the vacuum step of a blank, which is the same stack with a layer of HfO₂, less this stack's.", "check_against_measurements": "This method missed its check: for six elements, differences between mean shifts were 0.32 V off, where 0.25 was allowed and predicting no change gives 0.44. That supports a large change's direction, and not its size. The other quantities are unchecked. No measured shift was compared for Be. Measured with Sc alone, in other stacks: −0.05 V for a whole film of its oxide, with fixed charge taken out (Adachi et al., ECS Transactions 11(4), 157, 2007).", "limits": "There is no silicon channel, gate metal or fixed charge, and the layer was put at the interface by hand. The potentials have no explicit long-range electrostatics. PET-MAD's energies favour large dipoles more than r²SCAN's do, so it probably exaggerates differences between layers. The slab's free faces can set its gap. The melt's height is fixed by an assumed volume for each oxide, which the added thickness mostly repeats.", "note": "This is one small glass. Its step scatters from glass to glass by 0.6 to 1.2 V, depending on the layer, so only the mean of many is a prediction. A state's shares are as the DFT code divides it among the atoms, and another division would give other shares.", "zero_of_the_shifts": "The blank only adds HfO₂ to HfO₂, which should shift nothing, yet its vacuum step lies 0.26 ± 0.05 V from that of the stack with no layer, for an unknown cause. So the zero of these shifts is unsure by about that much, and those from the blank were mostly more negative than the measured ones.", "threshold_shift_of_all_cells_V": {"mean": 0.051, "standard_error": 0.065, "cells": 128, "mean_from_the_stack_with_no_layer": 0.316}, "r2SCAN": {"vacuum_step_hafnia_less_silica_eV": -0.664, "slab_gap_eV": 3.753, "highest_filled_state_shares": {"O": 0.94, "Si": 0.01, "Hf": 0.03, "Sc": 0.0, "Be": 0.02}, "lowest_empty_state_shares": {"O": 0.44, "Si": 0.0, "Hf": 0.55, "Sc": 0.01, "Be": 0.0}, "threshold_shift_V": -0.944, "largest_force_left_eV_per_angstrom": 0.09, "dopants": {"Be": {"effective_coordination_number": 3.38, "oxygen_bond_angstrom": 1.588, "share_of_its_oxygens_on_Si": 0.41, "share_of_its_oxygens_on_Hf": 0.65}, "Sc": {"effective_coordination_number": 4.82, "oxygen_bond_angstrom": 2.074, "share_of_its_oxygens_on_Si": 0.4, "share_of_its_oxygens_on_Hf": 0.8}}, "Si_O_Si_bridges": 41, "oxygens_on_one_Si": 13, "O_O_bonds": 0}, "structure_from_the_learned_potentials": {"cell_angstrom": [10.5, 10.5, 28.0], "elements": "O O O Si O Si O Si O O O Si Si O Si O Si O O Si O O O Si Si O O O Si Si O Si O Si O Si O Si O Si O O Si O Si O O O O Si O O O O O O O O O O Si O Si O Si O O O O O Si O Hf Hf O Hf O O O O O O Hf O Hf Hf O Hf O Hf O O O O O Hf Hf Hf O O Hf O Hf O O O O Hf Hf O O O Hf O O O Hf O O Hf O O O Hf O O O O O O Hf O Hf O O O Hf O O Hf O O Hf O Sc Sc Be Be O O O O O O Be Be O Be O Be O", "tags": "11101001101000111110100100000011100101010110010010110101001111001000111022211212212212111122111211121212112121212212112221222121211121221212122111111111111111111", "positions_angstrom": [[2.623, 5.707, 10.053], [3.881, 1.483, 12.18], [4.406, 0.705, 9.888], [3.048, 6.274, 8.555], [5.689, 5.783, 9.87], [3.704, 4.766, 6.089], [3.866, 1.414, 7.6], [4.363, 0.169, 13.074], [0.75, 7.328, 10.387], [5.513, 8.206, 5.475], [7.175, 3.358, 14.39], [8.765, 9.824, 6.408], [5.03, 0.634, 8.417], [2.208, 0.648, 5.651], [0.531, 8.814, 10.935], [5.355, 9.703, 12.226], [5.638, 7.21, 9.112], [7.714, 10.006, 11.364], [8.546, 1.53, 9.908], [8.962, 6.721, 6.599], [3.159, 9.649, 13.519], [8.94, 5.704, 7.878], [10.147, 10.12, 5.563], [1.792, 6.4, 11.275], [7.987, 1.631, 8.394], [7.657, 6.452, 5.628], [0.04, 3.918, 9.036], [5.44, 9.821, 7.525], [5.764, 9.775, 5.918], [8.961, 4.293, 8.675], [10.45, 8.757, 12.377], [6.542, 8.888, 11.492], [0.733, 1.502, 9.172], [3.611, 1.467, 6.0], [2.461, 5.691, 5.486], [2.891, 8.044, 13.727], [8.666, 0.412, 7.597], [0.175, 2.474, 14.764], [1.766, 6.825, 7.733], [0.868, 10.428, 9.128], [6.324, 6.992, 7.672], [7.842, 4.311, 9.885], [4.032, 2.106, 10.684], [6.371, 1.542, 8.467], [6.106, 6.777, 6.067], [1.256, 1.956, 13.714], [8.414, 3.063, 7.745], [5.112, 5.533, 5.664], [1.75, 9.764, 10.328], [1.471, 6.856, 6.124], [6.167, 8.475, 9.944], [9.942, 9.762, 9.909], [4.819, 0.511, 5.323], [2.716, 7.374, 12.211], [8.879, 8.308, 7.004], [5.25, 3.195, 10.47], [3.632, 4.993, 7.71], [3.628, 3.132, 5.677], [0.891, 5.542, 12.315], [0.437, 3.08, 11.47], [8.962, 0.347, 10.916], [7.059, 7.601, 12.203], [1.202, 9.896, 6.07], [1.726, 8.403, 5.59], [6.322, 4.449, 10.542], [1.096, 9.805, 7.674], [4.09, 7.516, 8.753], [7.354, 10.024, 5.591], [9.471, 9.678, 17.585], [2.638, 2.828, 10.15], [1.004, 2.927, 9.949], [10.402, 6.494, 5.857], [4.125, 9.393, 22.243], [9.382, 9.388, 22.255], [5.272, 0.64, 22.677], [2.754, 9.325, 18.541], [1.388, 4.465, 18.879], [0.346, 2.388, 20.859], [9.494, 8.518, 15.156], [5.598, 5.892, 20.858], [5.268, 4.142, 22.672], [4.064, 7.325, 14.572], [4.121, 5.889, 22.242], [8.128, 2.388, 20.672], [7.869, 2.259, 18.311], [1.463, 0.64, 21.141], [6.928, 0.567, 19.028], [0.479, 7.84, 16.381], [5.09, 0.847, 14.365], [3.512, 2.106, 18.561], [0.349, 9.389, 20.86], [8.123, 5.891, 20.672], [5.121, 2.734, 17.311], [4.29, 8.112, 18.137], [6.737, 4.118, 18.822], [1.458, 7.638, 21.137], [5.148, 5.96, 15.502], [5.788, 2.335, 15.449], [8.768, 4.162, 17.321], [2.832, 0.644, 22.616], [0.671, 1.042, 17.249], [0.025, 7.634, 22.67], [2.973, 5.846, 18.535], [5.268, 7.64, 22.674], [4.594, 5.489, 17.344], [1.527, 9.529, 16.924], [8.086, 0.64, 22.634], [5.887, 9.412, 18.142], [4.123, 2.389, 22.245], [7.03, 5.691, 16.481], [2.871, 5.886, 20.654], [6.627, 5.881, 14.136], [1.459, 4.138, 21.138], [2.877, 9.4, 20.655], [3.95, 4.038, 19.09], [5.603, 9.393, 20.864], [0.2, 4.859, 17.285], [9.862, 6.916, 17.982], [2.828, 4.141, 22.611], [9.38, 2.385, 22.255], [0.343, 5.887, 20.855], [10.076, 5.959, 15.539], [8.083, 7.64, 22.628], [6.713, 4.14, 21.154], [0.025, 4.137, 22.673], [2.436, 1.894, 16.999], [2.876, 2.387, 20.654], [9.748, 1.83, 18.339], [2.829, 7.642, 22.606], [1.71, 0.618, 19.067], [9.003, 8.392, 18.939], [1.766, 7.636, 19.086], [9.377, 5.886, 22.254], [4.314, 0.224, 18.47], [8.082, 4.139, 22.628], [8.132, 9.397, 20.672], [8.355, 4.978, 14.942], [0.029, 0.637, 22.675], [1.776, 6.19, 16.905], [6.718, 0.641, 21.158], [7.093, 7.925, 18.951], [5.602, 2.39, 20.864], [6.713, 7.641, 21.155], [7.416, 1.56, 16.456], [10.138, 7.266, 13.62], [8.448, 10.149, 15.851], [7.282, 6.202, 12.707], [5.186, 4.167, 18.14], [0.571, 3.234, 16.159], [9.91, 0.819, 12.064], [1.492, 7.772, 14.535], [6.727, 9.38, 16.432], [6.515, 4.747, 12.103], [10.008, 1.103, 15.457], [6.135, 4.362, 13.608], [0.495, 1.783, 12.424], [9.865, 3.632, 13.902], [7.507, 4.97, 17.727], [8.8, 5.884, 13.163], [0.101, 4.227, 12.573], [4.862, 4.141, 14.666]]}, "structure_after_r2SCAN": {"cell_angstrom": [10.5, 10.5, 28.0], "elements": "O O O Si O Si O Si O O O Si Si O Si O Si O O Si O O O Si Si O O O Si Si O Si O Si O Si O Si O Si O O Si O Si O O O O Si O O O O O O O O O O Si O Si O Si O O O O O Si O Hf Hf O Hf O O O O O O Hf O Hf Hf O Hf O Hf O O O O O Hf Hf Hf O O Hf O Hf O O O O Hf Hf O O O Hf O O O Hf O O Hf O O O Hf O O O O O O Hf O Hf O O O Hf O O Hf O O Hf O Sc Sc Be Be O O O O O O Be Be O Be O Be O", "tags": "11101001101000111110100100000011100101010110010010110101001111001000111022211212212212111122111211121212112121212212112221222121211121221212122111111111111111111", "positions_angstrom": [[2.669, 5.691, 10.05], [3.954, 1.486, 12.19], [4.421, 0.715, 9.89], [3.048, 6.274, 8.555], [5.704, 5.792, 9.886], [3.704, 4.766, 6.089], [3.866, 1.414, 7.6], [4.478, 0.188, 13.08], [0.878, 7.367, 10.407], [5.513, 8.206, 5.475], [7.358, 3.368, 14.366], [8.765, 9.824, 6.408], [5.03, 0.634, 8.417], [2.208, 0.648, 5.651], [0.652, 8.853, 10.951], [5.459, 9.732, 12.208], [5.641, 7.21, 9.116], [7.814, 9.957, 11.342], [8.559, 1.519, 9.901], [8.962, 6.721, 6.599], [3.301, 9.653, 13.549], [8.94, 5.704, 7.878], [10.147, 10.12, 5.563], [1.91, 6.426, 11.295], [7.987, 1.631, 8.394], [7.657, 6.452, 5.628], [0.04, 3.918, 9.036], [5.44, 9.821, 7.525], [5.764, 9.775, 5.918], [8.961, 4.293, 8.675], [10.619, 8.795, 12.407], [6.612, 8.875, 11.474], [0.767, 1.525, 9.158], [3.611, 1.467, 6.0], [2.461, 5.691, 5.486], [3.06, 8.041, 13.729], [8.666, 0.412, 7.597], [0.358, 2.454, 14.736], [1.766, 6.825, 7.733], [0.923, 10.453, 9.125], [6.324, 6.992, 7.672], [7.851, 4.316, 9.879], [4.069, 2.114, 10.698], [6.371, 1.542, 8.467], [6.106, 6.777, 6.067], [1.39, 1.948, 13.633], [8.414, 3.063, 7.745], [5.112, 5.533, 5.664], [1.844, 9.808, 10.303], [1.471, 6.856, 6.124], [6.19, 8.478, 9.933], [10.026, 9.769, 9.916], [4.819, 0.511, 5.323], [2.878, 7.38, 12.205], [8.879, 8.308, 7.004], [5.281, 3.208, 10.486], [3.632, 4.993, 7.71], [3.628, 3.132, 5.677], [1.019, 5.568, 12.333], [0.47, 3.132, 11.457], [9.024, 0.345, 10.897], [7.124, 7.577, 12.172], [1.202, 9.896, 6.07], [1.726, 8.403, 5.59], [6.348, 4.465, 10.563], [1.096, 9.805, 7.674], [4.09, 7.516, 8.753], [7.354, 10.024, 5.591], [9.757, 9.55, 17.554], [2.67, 2.824, 10.161], [1.035, 2.95, 9.943], [10.402, 6.494, 5.857], [4.372, 9.372, 22.208], [9.628, 9.367, 22.22], [5.518, 0.619, 22.642], [2.998, 9.305, 18.5], [1.614, 4.437, 18.832], [0.592, 2.367, 20.823], [9.688, 8.507, 15.138], [5.844, 5.871, 20.823], [5.514, 4.121, 22.637], [4.255, 7.33, 14.545], [4.368, 5.868, 22.207], [8.374, 2.367, 20.637], [8.105, 2.243, 18.267], [1.709, 0.619, 21.105], [7.182, 0.545, 18.989], [0.667, 7.854, 16.385], [5.244, 0.875, 14.341], [3.771, 2.103, 18.548], [0.595, 9.368, 20.825], [8.369, 5.87, 20.636], [5.371, 2.733, 17.307], [4.532, 8.1, 18.09], [6.97, 4.115, 18.796], [1.704, 7.617, 21.101], [5.34, 5.968, 15.505], [5.994, 2.336, 15.43], [8.991, 4.149, 17.268], [3.078, 0.623, 22.581], [0.949, 1.03, 17.204], [0.271, 7.613, 22.635], [3.189, 5.818, 18.505], [5.514, 7.619, 22.638], [4.81, 5.467, 17.334], [1.789, 9.524, 16.867], [8.332, 0.619, 22.598], [6.129, 9.399, 18.135], [4.369, 2.368, 22.21], [7.234, 5.689, 16.476], [3.117, 5.865, 20.618], [6.817, 5.887, 14.139], [1.705, 4.117, 21.103], [3.123, 9.38, 20.62], [4.195, 4.033, 19.094], [5.849, 9.372, 20.828], [0.437, 4.841, 17.228], [10.083, 6.847, 17.963], [3.074, 4.12, 22.576], [9.626, 2.364, 22.22], [0.589, 5.866, 20.82], [10.28, 5.955, 15.493], [8.329, 7.619, 22.593], [6.96, 4.119, 21.119], [0.271, 4.116, 22.638], [2.69, 1.922, 16.987], [3.122, 2.366, 20.619], [9.966, 1.765, 18.267], [3.075, 7.621, 22.57], [1.938, 0.591, 19.024], [9.264, 8.321, 18.948], [1.986, 7.633, 19.045], [9.623, 5.865, 22.219], [4.554, 0.212, 18.452], [8.328, 4.118, 22.593], [8.378, 9.376, 20.637], [8.536, 4.977, 14.94], [0.275, 0.616, 22.64], [1.984, 6.185, 16.878], [6.964, 0.62, 21.122], [7.345, 7.914, 18.922], [5.848, 2.369, 20.829], [6.959, 7.62, 21.12], [7.644, 1.561, 16.412], [10.317, 7.25, 13.618], [8.676, 10.126, 15.858], [7.427, 6.198, 12.699], [5.418, 4.164, 18.134], [0.803, 3.206, 16.112], [9.985, 0.846, 12.022], [1.67, 7.749, 14.532], [6.938, 9.393, 16.411], [6.6, 4.757, 12.112], [10.231, 1.07, 15.435], [6.3, 4.375, 13.631], [0.55, 1.824, 12.391], [10.018, 3.618, 13.91], [7.739, 4.959, 17.708], [8.965, 5.87, 13.118], [0.181, 4.276, 12.581], [5.053, 4.148, 14.693]]}, "run_times": ["melt and quench of 2 cells with the learned potential PET-MAD, 64 runs (161 atoms): 1,920 to 4,810 s each on 4 vCPUs (AMD EPYC, Intel Xeon).", "r²SCAN relaxation, 128 runs (161 atoms): 111 to 1,269 s each on 16 vCPUs (AMD EPYC, Intel Xeon).", "HSE06 single point, 4 runs (161 atoms): 605 to 812 s each on 16 vCPUs (AMD EPYC, Intel Xeon)."]}